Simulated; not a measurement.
{"series": "dissociative adsorption, as the crystal changes (reaction: GaCl₃(g) → GaCl₂* + Cl*; face: (110); cover of the other sites: none; site: two bonded surface atoms)", "what_changes": "the crystal", "about": "These values are gathered from the members' own records, and the series may have further members that aren't given here. A pair of members is compared in the methods that have both. The methods disagree on it if two put it in opposite orders, each by more than any stated margin, and it's otherwise too close to tell if one is within that margin. Signs are counted likewise. A percentage is null where the mean size is within the margin. Agreement between methods doesn't show that they're right.", "quantities": [{"quantity": "the barrier from the lowest earlier minimum on the surface to the saddle, in eV", "methods_and_checks": ["Plane-wave PAW DFT on slabs in VASP 6.6.1, with no zero-point terms. A learned potential proposed the structures, r²SCAN+rVV10 converged them, and any other method is a single point on those. This sort of step missed our check against measurements. Against 3 measured activation energies of hydrides' and HCl's sticking on Si(001) and Ge(001), with zero-point terms added and the lowest of our mechanisms for each, r²SCAN+rVV10 was off by 0.33 eV on average (98% of their mean size), and too low in each. On the same structures the error was 0.26 eV (77%) in HSE06-D3(BJ), 0.21 eV (62%) in rev-vdW-DF2, 0.19 eV (57%) in RPBE. An apparent activation energy of sticking is only a rough measure of the saddle's energy from the gas. These checks, and any counts of repeated searches, are from calculations in our DFT code, another code. On our DFT code's structures for 81 cases, VASP's barriers and energies differed from that code's by a mean 0.016 eV in r²SCAN+rVV10 (1.4% of their mean size), by 0.009 eV or less in HSE06-D3(BJ) and RPBE (under 1%), and by 0.031 eV in rev-vdW-DF2 (3%). In the 38 quickest of 64 cases that were repeated whole, r²SCAN+rVV10's values differed by a median 0.013 eV (1%). But three of those searches ended with another path or site, and had values up to fourfold, or 1.5 eV, apart. RPBE has no dispersion term, so can put a state that dispersion binds, as it does a large adsorbed molecule, far too high. The methods' agreement is therefore also counted without it."], "members": [{"member": "AlAs, at two bonded surface atoms (bare Al and bare As)", "note": "Its own record lists a doubt. Its saddle is very loose, or another motion's.", "r²SCAN+rVV10": 0.72, "HSE06-D3(BJ)": 0.69, "rev-vdW-DF2": 0.63, "RPBE": 0.43}, {"member": "GaP, at two bonded surface atoms (bare Ga and bare P)", "r²SCAN+rVV10": 0.83, "HSE06-D3(BJ)": 0.78, "rev-vdW-DF2": 0.75, "RPBE": 0.61}], "agreement": {"margin": 0.03, "all methods but RPBE": {"on_each_member's_sign": {"agree": 2, "disagree": 0}, "on_each_pair's_order": {"agree": 1, "disagree": 0}}, "all methods": {"on_each_member's_sign": {"agree": 2, "disagree": 0}, "on_each_pair's_order": {"agree": 1, "disagree": 0}}, "HSE06-D3(BJ) against r²SCAN+rVV10": {"on_each_member's_sign": {"agree": 2, "disagree": 0}, "on_each_pair's_order": {"agree": 1, "disagree": 0}, "mean_difference": -0.04, "mean_absolute_difference_as_percent_of_the_mean_size": 5.2, "mean_absolute_difference_in_changes_between_members_as_percent_of_their_mean_size": 18.2}, "rev-vdW-DF2 against r²SCAN+rVV10": {"on_each_member's_sign": {"agree": 2, "disagree": 0}, "on_each_pair's_order": {"agree": 1, "disagree": 0}, "mean_difference": -0.085, "mean_absolute_difference_as_percent_of_the_mean_size": 11.0, "mean_absolute_difference_in_changes_between_members_as_percent_of_their_mean_size": 9.1}, "RPBE against r²SCAN+rVV10": {"on_each_member's_sign": {"agree": 2, "disagree": 0}, "on_each_pair's_order": {"agree": 1, "disagree": 0}, "mean_difference": -0.255, "mean_absolute_difference_as_percent_of_the_mean_size": 32.9, "mean_absolute_difference_in_changes_between_members_as_percent_of_their_mean_size": 63.6}}}, {"quantity": "the largest rise on the whole way from the reactants to the products, any desorption included, in eV", "methods_and_checks": ["Plane-wave PAW DFT on slabs in VASP 6.6.1, with no zero-point terms. A learned potential proposed the structures, r²SCAN+rVV10 converged them, and any other method is a single point on those. This sort of step missed our check against measurements. Against 3 measured activation energies of hydrides' and HCl's sticking on Si(001) and Ge(001), with zero-point terms added and the lowest of our mechanisms for each, r²SCAN+rVV10 was off by 0.33 eV on average (98% of their mean size), and too low in each. On the same structures the error was 0.26 eV (77%) in HSE06-D3(BJ), 0.21 eV (62%) in rev-vdW-DF2, 0.19 eV (57%) in RPBE. An apparent activation energy of sticking is only a rough measure of the saddle's energy from the gas. These checks, and any counts of repeated searches, are from calculations in our DFT code, another code. On our DFT code's structures for 81 cases, VASP's barriers and energies differed from that code's by a mean 0.016 eV in r²SCAN+rVV10 (1.4% of their mean size), by 0.009 eV or less in HSE06-D3(BJ) and RPBE (under 1%), and by 0.031 eV in rev-vdW-DF2 (3%). In the 38 quickest of 64 cases that were repeated whole, r²SCAN+rVV10's values differed by a median 0.013 eV (1%). But three of those searches ended with another path or site, and had values up to fourfold, or 1.5 eV, apart. RPBE has no dispersion term, so can put a state that dispersion binds, as it does a large adsorbed molecule, far too high. The methods' agreement is therefore also counted without it."], "members": [{"member": "AlAs, at two bonded surface atoms (bare Al and bare As)", "note": "Its own record lists a doubt. Its saddle is very loose, or another motion's.", "r²SCAN+rVV10": 0.72, "HSE06-D3(BJ)": 0.69, "rev-vdW-DF2": 0.63, "RPBE": 0.43}, {"member": "GaP, at two bonded surface atoms (bare Ga and bare P)", "r²SCAN+rVV10": 0.83, "HSE06-D3(BJ)": 0.78, "rev-vdW-DF2": 0.75, "RPBE": 0.69}], "agreement": {"margin": 0.03, "all methods but RPBE": {"on_each_member's_sign": {"agree": 2, "disagree": 0}, "on_each_pair's_order": {"agree": 1, "disagree": 0}}, "all methods": {"on_each_member's_sign": {"agree": 2, "disagree": 0}, "on_each_pair's_order": {"agree": 1, "disagree": 0}}, "HSE06-D3(BJ) against r²SCAN+rVV10": {"on_each_member's_sign": {"agree": 2, "disagree": 0}, "on_each_pair's_order": {"agree": 1, "disagree": 0}, "mean_difference": -0.04, "mean_absolute_difference_as_percent_of_the_mean_size": 5.2, "mean_absolute_difference_in_changes_between_members_as_percent_of_their_mean_size": 18.2}, "rev-vdW-DF2 against r²SCAN+rVV10": {"on_each_member's_sign": {"agree": 2, "disagree": 0}, "on_each_pair's_order": {"agree": 1, "disagree": 0}, "mean_difference": -0.085, "mean_absolute_difference_as_percent_of_the_mean_size": 11.0, "mean_absolute_difference_in_changes_between_members_as_percent_of_their_mean_size": 9.1}, "RPBE against r²SCAN+rVV10": {"on_each_member's_sign": {"agree": 2, "disagree": 0}, "on_each_pair's_order": {"agree": 1, "disagree": 0}, "mean_difference": -0.215, "mean_absolute_difference_as_percent_of_the_mean_size": 27.7, "mean_absolute_difference_in_changes_between_members_as_percent_of_their_mean_size": 136.4}}}, {"quantity": "the saddle's energy from the gas, in eV", "methods_and_checks": ["Plane-wave PAW DFT on slabs in VASP 6.6.1, with no zero-point terms. A learned potential proposed the structures, r²SCAN+rVV10 converged them, and any other method is a single point on those. This sort of step missed our check against measurements. Against 3 measured activation energies of hydrides' and HCl's sticking on Si(001) and Ge(001), with zero-point terms added and the lowest of our mechanisms for each, r²SCAN+rVV10 was off by 0.33 eV on average (98% of their mean size), and too low in each. On the same structures the error was 0.26 eV (77%) in HSE06-D3(BJ), 0.21 eV (62%) in rev-vdW-DF2, 0.19 eV (57%) in RPBE. An apparent activation energy of sticking is only a rough measure of the saddle's energy from the gas. These checks, and any counts of repeated searches, are from calculations in our DFT code, another code. On our DFT code's structures for 81 cases, VASP's barriers and energies differed from that code's by a mean 0.016 eV in r²SCAN+rVV10 (1.4% of their mean size), by 0.009 eV or less in HSE06-D3(BJ) and RPBE (under 1%), and by 0.031 eV in rev-vdW-DF2 (3%). In the 38 quickest of 64 cases that were repeated whole, r²SCAN+rVV10's values differed by a median 0.013 eV (1%). But three of those searches ended with another path or site, and had values up to fourfold, or 1.5 eV, apart. RPBE has no dispersion term, so can put a state that dispersion binds, as it does a large adsorbed molecule, far too high. The methods' agreement is therefore also counted without it."], "members": [{"member": "AlAs, at two bonded surface atoms (bare Al and bare As)", "note": "Its own record lists a doubt. Its saddle is very loose, or another motion's.", "r²SCAN+rVV10": -2.06, "HSE06-D3(BJ)": -2.24, "rev-vdW-DF2": -1.9, "RPBE": -1.01}, {"member": "GaP, at two bonded surface atoms (bare Ga and bare P)", "r²SCAN+rVV10": -1.67, "HSE06-D3(BJ)": -1.89, "rev-vdW-DF2": -1.51, "RPBE": -0.51}], "agreement": {"margin": 0.03, "all methods but RPBE": {"on_each_member's_sign": {"agree": 2, "disagree": 0}, "on_each_pair's_order": {"agree": 1, "disagree": 0}}, "all methods": {"on_each_member's_sign": {"agree": 2, "disagree": 0}, "on_each_pair's_order": {"agree": 1, "disagree": 0}}, "HSE06-D3(BJ) against r²SCAN+rVV10": {"on_each_member's_sign": {"agree": 2, "disagree": 0}, "on_each_pair's_order": {"agree": 1, "disagree": 0}, "mean_difference": -0.2, "mean_absolute_difference_as_percent_of_the_mean_size": 10.7, "mean_absolute_difference_in_changes_between_members_as_percent_of_their_mean_size": 10.3}, "rev-vdW-DF2 against r²SCAN+rVV10": {"on_each_member's_sign": {"agree": 2, "disagree": 0}, "on_each_pair's_order": {"agree": 1, "disagree": 0}, "mean_difference": 0.16, "mean_absolute_difference_as_percent_of_the_mean_size": 8.6, "mean_absolute_difference_in_changes_between_members_as_percent_of_their_mean_size": 0.0}, "RPBE against r²SCAN+rVV10": {"on_each_member's_sign": {"agree": 2, "disagree": 0}, "on_each_pair's_order": {"agree": 1, "disagree": 0}, "mean_difference": 1.1, "mean_absolute_difference_as_percent_of_the_mean_size": 59.2, "mean_absolute_difference_in_changes_between_members_as_percent_of_their_mean_size": 28.2}}}, {"quantity": "the adsorption energy, in eV", "methods_and_checks": ["Plane-wave PAW DFT on slabs in VASP 6.6.1, with no zero-point terms. A learned potential proposed the structures, r²SCAN+rVV10 converged them, and any other method is a single point on those. This sort of step missed our check against measurements. Against 3 measured activation energies of hydrides' and HCl's sticking on Si(001) and Ge(001), with zero-point terms added and the lowest of our mechanisms for each, r²SCAN+rVV10 was off by 0.33 eV on average (98% of their mean size), and too low in each. On the same structures the error was 0.26 eV (77%) in HSE06-D3(BJ), 0.21 eV (62%) in rev-vdW-DF2, 0.19 eV (57%) in RPBE. An apparent activation energy of sticking is only a rough measure of the saddle's energy from the gas. These checks, and any counts of repeated searches, are from calculations in our DFT code, another code. On our DFT code's structures for 81 cases, VASP's barriers and energies differed from that code's by a mean 0.016 eV in r²SCAN+rVV10 (1.4% of their mean size), by 0.009 eV or less in HSE06-D3(BJ) and RPBE (under 1%), and by 0.031 eV in rev-vdW-DF2 (3%). In the 38 quickest of 64 cases that were repeated whole, r²SCAN+rVV10's values differed by a median 0.013 eV (1%). But three of those searches ended with another path or site, and had values up to fourfold, or 1.5 eV, apart. RPBE has no dispersion term, so can put a state that dispersion binds, as it does a large adsorbed molecule, far too high. The methods' agreement is therefore also counted without it."], "members": [{"member": "AlAs, at two bonded surface atoms (bare Al and bare As)", "note": "Its own record lists a doubt.", "r²SCAN+rVV10": -2.78, "HSE06-D3(BJ)": -2.94, "rev-vdW-DF2": -2.53, "RPBE": -1.43}, {"member": "GaP, at two bonded surface atoms (bare Ga and bare P)", "r²SCAN+rVV10": -2.49, "HSE06-D3(BJ)": -2.67, "rev-vdW-DF2": -2.26, "RPBE": -1.13}], "agreement": {"margin": 0.03, "all methods but RPBE": {"on_each_member's_sign": {"agree": 2, "disagree": 0}, "on_each_pair's_order": {"agree": 1, "disagree": 0}}, "all methods": {"on_each_member's_sign": {"agree": 2, "disagree": 0}, "on_each_pair's_order": {"agree": 1, "disagree": 0}}, "HSE06-D3(BJ) against r²SCAN+rVV10": {"on_each_member's_sign": {"agree": 2, "disagree": 0}, "on_each_pair's_order": {"agree": 1, "disagree": 0}, "mean_difference": -0.17, "mean_absolute_difference_as_percent_of_the_mean_size": 6.5, "mean_absolute_difference_in_changes_between_members_as_percent_of_their_mean_size": 6.9}, "rev-vdW-DF2 against r²SCAN+rVV10": {"on_each_member's_sign": {"agree": 2, "disagree": 0}, "on_each_pair's_order": {"agree": 1, "disagree": 0}, "mean_difference": 0.24, "mean_absolute_difference_as_percent_of_the_mean_size": 9.1, "mean_absolute_difference_in_changes_between_members_as_percent_of_their_mean_size": 6.9}, "RPBE against r²SCAN+rVV10": {"on_each_member's_sign": {"agree": 2, "disagree": 0}, "on_each_pair's_order": {"agree": 1, "disagree": 0}, "mean_difference": 1.35, "mean_absolute_difference_as_percent_of_the_mean_size": 51.4, "mean_absolute_difference_in_changes_between_members_as_percent_of_their_mean_size": 3.4}}}, {"quantity": "the reaction energy, in eV", "methods_and_checks": ["Plane-wave PAW DFT on slabs in VASP 6.6.1, with no zero-point terms. A learned potential proposed the structures, r²SCAN+rVV10 converged them, and any other method is a single point on those. This sort of step missed our check against measurements. Against 3 measured activation energies of hydrides' and HCl's sticking on Si(001) and Ge(001), with zero-point terms added and the lowest of our mechanisms for each, r²SCAN+rVV10 was off by 0.33 eV on average (98% of their mean size), and too low in each. On the same structures the error was 0.26 eV (77%) in HSE06-D3(BJ), 0.21 eV (62%) in rev-vdW-DF2, 0.19 eV (57%) in RPBE. An apparent activation energy of sticking is only a rough measure of the saddle's energy from the gas. These checks, and any counts of repeated searches, are from calculations in our DFT code, another code. On our DFT code's structures for 81 cases, VASP's barriers and energies differed from that code's by a mean 0.016 eV in r²SCAN+rVV10 (1.4% of their mean size), by 0.009 eV or less in HSE06-D3(BJ) and RPBE (under 1%), and by 0.031 eV in rev-vdW-DF2 (3%). In the 38 quickest of 64 cases that were repeated whole, r²SCAN+rVV10's values differed by a median 0.013 eV (1%). But three of those searches ended with another path or site, and had values up to fourfold, or 1.5 eV, apart. RPBE has no dispersion term, so can put a state that dispersion binds, as it does a large adsorbed molecule, far too high. The methods' agreement is therefore also counted without it."], "members": [{"member": "AlAs, at two bonded surface atoms (bare Al and bare As)", "note": "Its own record lists a doubt.", "r²SCAN+rVV10": -2.54, "HSE06-D3(BJ)": -2.77, "rev-vdW-DF2": -2.36, "RPBE": -1.17}, {"member": "GaP, at two bonded surface atoms (bare Ga and bare P)", "r²SCAN+rVV10": -1.86, "HSE06-D3(BJ)": -2.1, "rev-vdW-DF2": -1.7, "RPBE": -0.44}], "agreement": {"margin": 0.03, "all methods but RPBE": {"on_each_member's_sign": {"agree": 2, "disagree": 0}, "on_each_pair's_order": {"agree": 1, "disagree": 0}}, "all methods": {"on_each_member's_sign": {"agree": 2, "disagree": 0}, "on_each_pair's_order": {"agree": 1, "disagree": 0}}, "HSE06-D3(BJ) against r²SCAN+rVV10": {"on_each_member's_sign": {"agree": 2, "disagree": 0}, "on_each_pair's_order": {"agree": 1, "disagree": 0}, "mean_difference": -0.235, "mean_absolute_difference_as_percent_of_the_mean_size": 10.7, "mean_absolute_difference_in_changes_between_members_as_percent_of_their_mean_size": 1.5}, "rev-vdW-DF2 against r²SCAN+rVV10": {"on_each_member's_sign": {"agree": 2, "disagree": 0}, "on_each_pair's_order": {"agree": 1, "disagree": 0}, "mean_difference": 0.17, "mean_absolute_difference_as_percent_of_the_mean_size": 7.7, "mean_absolute_difference_in_changes_between_members_as_percent_of_their_mean_size": 2.9}, "RPBE against r²SCAN+rVV10": {"on_each_member's_sign": {"agree": 2, "disagree": 0}, "on_each_pair's_order": {"agree": 1, "disagree": 0}, "mean_difference": 1.4, "mean_absolute_difference_as_percent_of_the_mean_size": 63.4, "mean_absolute_difference_in_changes_between_members_as_percent_of_their_mean_size": 7.4}}}]}